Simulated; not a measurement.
{"formula": "Rb3KNa2Bi2", "space_group": "P3m1", "property": "lattice thermal conductivity", "of": {"temperature_K": 600}, "method": {"name": "the phonons' Boltzmann equation with three-phonon, four-phonon and isotope scattering, and wave-like tunnelling between branches, on forces from r²SCAN+rVV10", "program": "The DFT code, phono3py 4.13 and FourPhonon 1.3, with our own scripts for the force constants", "known_error": "In our tests near 300 K, some in PBEsol, crystals that were too anharmonic for this method or had imaginary modes came out at 0.3 to 4 times the measured value."}, "notes": ["Rb and K are ordered here on sites with like surroundings, over which a real sample may mix them at random. The conductivity is the ordered model's. Scattering by disorder is left out, so the disordered alloy's may be several times lower, above all where it mixes unlike masses.", "An element's sites are numbered in the order in which the structure lists them.", "Wavevectors q are in the reciprocal axes of the conventional cell.", "The vibrations are calculated without spin–orbit coupling, which can shift them with such heavy atoms.", "The remaining notes are on the crystal's structure and ground state.", "Without spin–orbit coupling, the gap in r²SCAN+rVV10 of a compound of Pb, Bi or Po can be far wider than the real one, as it is in PbTe and Bi₂Te₃.", "With spin–orbit coupling a gap in r²SCAN+rVV10 is usually too narrow, so it needn't be nearer the real one than the gap without."], "caution": "Some of these results are doubtful; see the notes after them.", "structure": {"cell": {"a": 5.76, "c": 11.579}, "sites": [["Rb", "1a", 0, 0, 0], ["Rb", "1a", 0, 0, 0.3299], ["Rb", "1b", "1/3", "2/3", 0.503], ["K", "1b", "1/3", "2/3", 0.8302], ["Na", "1c", "2/3", "1/3", 0.1619], ["Na", "1c", "2/3", "1/3", 0.6754], ["Bi", "1a", 0, 0, 0.6708], ["Bi", "1b", "1/3", "2/3", 0.1628]], "relaxed_in": "r²SCAN+rVV10", "starting_structure": "a calculated one from the Open Quantum Materials Database"}, "values": {"conductivity_W_per_m_K": null}, "ground_state": {"method": "r²SCAN+rVV10", "program": "dft", "energy_above_hull_meV_per_atom": 3, "magnetic_order": "none"}, "notes_on_the_results": {"notes": ["The conductivity isn't settled, since in displacements as large as thermal motion's at 600 K the cubic forces are 34.5% of the harmonic ones, and we trust force constants of the lattice at rest only up to 30%. The fitted force constants give no imaginary phonon.", "Its phonons' widths are on average 8.7% of their frequencies, where we trust this perturbation theory only up to 8%. Without four-phonon scattering, whose calculated rates are unsure once they are so high, the mean width would be 4.9%. The solution itself came to 0.41 W/(m K), as a mean over directions. That and the figures below may be far off, and count as no values. In our tests, crystals that were too anharmonic mostly came out at 0.4 to 0.9 times their measured conductivities, but CuI at 4 times. The force constants were fitted to the forces in 170 randomly displaced supercells, with Born charges found by perturbation theory with r²SCAN.", "By direction, the solution came to 0.45 W/(m K) in the plane of a and b, and 0.33 along c.", "The heat capacity is 0.99 MJ/(m³ K). In displacements as large as classical thermal motion's, the cubic forces are 35% of the harmonic ones. The strongest bonds set that figure, which says little of a loosely held atom. Over all the modes, most of which carry little heat, the phonons' widths are on average 8.7% of their frequencies, and would be 4.9% without four-phonon scattering. Four-phonon collisions make 19% of the scattering of those that carry the heat.", "Half of the heat is carried by phonons below 24 cm⁻¹, and nine tenths below 48, in a spectrum that reaches 151 and whose widest gap runs from 120 to 139. Half is carried by free paths of over 8.3 nm, in modes that hold 1.3% of the heat capacity. Half is carried by phonons that are faster than 1.4 km/s, and half by those that live longer than 5.9 ps. These medians follow whichever modes still carry the heat, so more scattering can raise them.", "By frequency, in steps of 10 cm⁻¹ from zero, the shares of the heat are 10, 30, 25, 17, 9, 3 and 3%, with 3% above 70. By branch, counted from the lowest at each wavevector, the first 6 carry 23, 23, 26, 8, 9 and 3%, and the other 18 together 8%.", "These are the 8 modes with the largest shares of the heat on this mesh of 1,183 wavevectors, each with its number of equivalent wavevectors, its frequency, speed and lifetime, and their joint share: branch 3 at q = (1/13, 0, 0), ×6, 14 cm⁻¹, 2.6 km/s, 23 ps, 6.0%; branch 1 at q = (1/13, 0, 0), ×6, 7 cm⁻¹, 1.3 km/s, 50 ps, 3.2%; branch 3 at q = (0, 1/13, 1/7), ×6, 16 cm⁻¹, 2.4 km/s, 17 ps, 3.0%; branch 3 at q = (1/13, 0, 1/7), ×6, 16 cm⁻¹, 2.4 km/s, 13 ps, 2.3%; branch 3 at q = (1/13, 1/13, 1/7), ×12, 25 cm⁻¹, 2.3 km/s, 7.5 ps, 2.0%; branch 2 at q = (1/13, 1/13, 1/7), ×12, 15 cm⁻¹, 1.6 km/s, 11 ps, 1.4%; branch 1 at q = (1/13, 0, 1/7), ×6, 10 cm⁻¹, 1.5 km/s, 21 ps, 1.4%; branch 1 at q = (0, 0, 1/7), ×2, 6 cm⁻¹, 1.3 km/s, 75 ps, 1.4%. The modes nearest Γ also stand for the longer waves that the mesh misses, so their shares, and those of the lowest frequencies, depend on the mesh. The four-phonon rates are sampled at random, so the lifetime and share of a mode that is scattered mostly that way can be far off.", "It would be 23% higher without four-phonon scattering, the same with one isotope of each element, and 1% lower by relaxation times, which treat every collision as resisting the flow. Tunnelling between modes gives 20% of it, or 0.08 W/(m K), which is left out of the shares of the heat above. Our own correction for the longest sound waves, which phono3py's mesh samples poorly, gives 9% of the conductivity. In grains of 100 nm, whose walls scatter every phonon, it is 0.36 W/(m K), or 88% as much. That includes 0.08 W/(m K) of tunnelling, which was calculated again with the walls' scattering added to the modes' widths. Of the heat in those grains, tunnelling aside, half is carried below 27 cm⁻¹ and nine tenths below 51, and the lowest three branches carry 67%. With tunnelling, the conductivity within such a grain is 0.40 W/(m K) along a, 0.40 along b and 0.28 along c. Tunnelling isn't calculated again for the mean values without four-phonon scattering and with one isotope of each element, but is held at 0.08 W/(m K).", "By the fitted force constants, the lowest optical mode at Γ is 29 cm⁻¹, moving the atoms mostly perpendicular to c, with 73% of its kinetic energy on Bi (41% on Bi1 and 32% on Bi2) and 19% on Rb; and the lowest mode of the waves that double the cell, at A, is 18 cm⁻¹, moving the atoms mostly perpendicular to c, with 56% of its kinetic energy on Bi (56% on Bi2) and 37% on Rb (18% on Rb2 and 17% on Rb1). Under 40 cm⁻¹ the fit can be off by tens of cm⁻¹, and can hide a weak instability. A mode can be low because its atoms are heavy, so these shares needn't show which atom is held most loosely.", "At 600 K its phonons are strongly damped. Heat then also shifts their frequencies, which is left out, and can change the value by a third or more.", "A separate calculation of its harmonic spectrum, by frozen waves, found no imaginary mode at its own wavevectors."]}, "run_times": {"this_property": ["Drawing of randomly displaced supercells: 1 s on 4 vCPUs (AMD EPYC).", "r²SCAN+rVV10 single point, 174 runs: from 9 s (24 atoms, 18 k-points) to 87 s (40 atoms, 36 k-points) on 16 vCPUs (Intel Xeon), summing to 99 min.", "r²SCAN DFPT permittivity and Born charges with their ground state (8 atoms, 196 k-points, further k-points of its own for the field's response): 2.7 min on 16 vCPUs (Intel Xeon).", "phono3py and FourPhonon, phonon Boltzmann transport with three-phonon scattering and randomly sampled four-phonon processes, after a fit of force constants to given forces (8 atoms, 1,183 three-phonon q-points): 4.2 min on 16 vCPUs (AMD EPYC).", "Together these used 28 vCPU-hours."]}}